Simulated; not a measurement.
{"formula": "CsK2LaCl6", "space_group": "R3", "property": "band gap", "method": {"name": "HSE06, without phonons or spin–orbit coupling, but for the values that name the coupling", "program": "dft"}, "notes": ["HSE06's band edges were sought on its k-mesh, at points where the ground state's bands lie at or near their edges, and where its own levels pointed to a narrower gap. So a place that symmetry doesn't fix is usually taken from those bands, and is only rough.", "Coordinates of k are in the reciprocal axes of the conventional cell."], "values": {"band_gap_eV": 6.64, "gap_type": "indirect", "valence_top_at": "near k = (0.42, −0.41, 0.47)", "conduction_bottom_at": "Γ", "least_direct_gap_eV": 6.74, "least_direct_gap_at": "Γ", "band_gap_with_spin_orbit_eV": 6.55}, "structure": {"cell": {"a": 7.858, "c": 20.284}, "sites": [["Cs", "3a", 0, 0, 0], ["K", "3a", 0, 0, 0.2099], ["K", "3a", 0, 0, 0.7277], ["La", "3a", 0, 0, 0.5217], ["Cl", "9b", 0.0358, 0.3447, 0.1205], ["Cl", "9b", 0.0896, 0.712, 0.2789]], "relaxed_in": "r²SCAN+rVV10", "starting_structure": "a calculated one from the Alexandria database"}, "ground_state": {"method": "r²SCAN+rVV10", "program": "dft", "energy_above_hull_meV_per_atom": 72, "band_gap_eV": 5.27, "magnetic_order": "none"}, "notes_on_the_results": {"notes": ["The gap with spin–orbit coupling is HSE06's, less the 0.09 eV that the coupling takes from the gap in r²SCAN on this structure."], "on_the_method": {"known_error": "In our tests on 19 halides to which it gave over 6 eV, HSE06 was 2 eV narrower than the measured gap on average."}}, "run_times": {"this_property": ["HSE06 single point with band energies (10 atoms, 16 k-points, bands at 3 k-points): 26 s on 16 vCPUs (Intel Xeon).", "r²SCAN single point, 2 runs (10 atoms): 10 s (3×3×3 k-mesh) and 23 s (5×5×5 k-mesh) on 4 vCPUs (Intel Xeon).", "r²SCAN single point with band energies, 3 runs (10 atoms, 3×3×3 k-mesh): from 30 s (bands at 54 k-points) to 37 s (bands at 53 k-points) on 4 vCPUs (Intel Xeon), summing to 1.7 min.", "r²SCAN+SOC single point with band energies (10 atoms, 3×3×3 k-mesh, with a search for the band edges over many further k-points): 32 s on 16 vCPUs (Intel Xeon).", "Together these used 24 vCPU-minutes.", "Of these, the runs added for a study of the band edges with spin–orbit coupling (methods run: r²SCAN, r²SCAN+SOC) used 17 vCPU-minutes.", "A calculation may also rest on runs that weren't added for it."]}}